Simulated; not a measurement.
{"formula": "Li5Ni4CoO10", "space_group": "C2/m", "property": "band gap", "method": {"name": "HSE06, without phonons or spin–orbit coupling", "program": "dft", "known_error": "In our tests on 44 magnetic insulators of 3d metals, HSE06 missed the measured gap, mostly an edge of absorption, by 0.7 eV on average, and was usually too wide."}, "notes": ["Whether the gap is direct is left open, since the calculated cell is nearly 5 copies of a smaller one, whose bands it folds together.", "If this gap lies between the filled and the empty d levels of Co, HSE06 may overstate it, since in pyrite it sets such levels over 1 eV farther apart than GW does (Zhang and Jiang, 2021, Front. Chem. 9, 747972).", "HSE06 can hold up moments and open a false gap in a compound that is really a metal, as many with one d electron or a mixed valence are.", "The remaining notes are on the crystal's structure and ground state.", "r²SCAN+U can choose the wrong magnetic order, or give one to a crystal that really has none."], "caution": "Some of these results are doubtful; see the notes after them.", "values": {"band_gap_eV": 0.49, "gap_type": null, "least_direct_gap_eV": null, "sizes_of_the_largest_moments_within_atomic_spheres_μB": {"Ni": 0.91, "O": 0.22}}, "structure": {"cell": {"a": 23.384, "b": 2.844, "c": 5, "beta": 93.9}, "sites": [["Li", "2a", 0, 0, 0], ["Li", "4i", 0.1996, 0, 0.404], ["Li", "4i", 0.4029, 0, 0.7982], ["Ni", "4i", 0.0998, 0, 0.7064], ["Ni", "4i", 0.3004, 0, 0.0842], ["Co", "2d", 0, 0.5, 0.5], ["O", "4i", 0.0457, 0, 0.3635], ["O", "4i", 0.153, 0, 0.0565], ["O", "4i", 0.2493, 0, 0.7781], ["O", "4i", 0.349, 0, 0.3986], ["O", "4i", 0.4497, 0, 0.1835]], "relaxed_in": "r²SCAN+U (U = 2.4 eV on Ni and 2.3 eV on Co)", "starting_structure": "a calculated one from the Alexandria database"}, "ground_state": {"method": "r²SCAN+U", "program": "dft", "energy_above_hull_meV_per_atom": 24, "band_gap_eV": 0.0, "magnetic_order": "ferromagnetic", "kind_of_order_is_decided_in_this_method": false}, "notes_on_the_results": {"notes": ["Those differ slightly, which adds to the error of any difference between the runs, and can by itself fail a check.", "The remaining notes are on the crystal's structure and ground state.", "The magnetic order is undecided, since the lowest states are too close to rank with confidence.", "The crystal comes out as a metal with its U, which suits insulators: a U favours moments, and an order of charges or orbitals that would open a gap can be missed."]}, "run_times": {"this_property": ["HSE06 single point with band energies, 4 runs (20 atoms, 100 k-points, spin-polarised): from 63 s (bands at 10 k-points) to 3.0 min (bands at 11 k-points) on 16 vCPUs, summing to 8.0 min.", "PBEsol+U single point, 4 runs (20 atoms, 15 k-points, spin-polarised): 8 to 13 s each on 4 vCPUs (Intel Xeon), summing to 39 s.", "PBEsol+U search for the lowest filling of the orbitals (20 atoms, 15 k-points, spin-polarised, light settings): 2.1 min on 4 vCPUs (Intel Xeon).", "PBEsol+U single point, 2 runs (20 atoms, 15 k-points, spin-polarised): 14 to 21 s each on 4 vCPUs (Intel Xeon).", "Together these used 2.4 vCPU-hours."]}}